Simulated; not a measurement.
{"formula": "Ca2Pd4AuSn3", "space_group": "P-4m2", "property": "Bader charges", "method": {"name": "r²SCAN, with Bader's analysis of the density", "program": "our DFT code", "known_error": "In our tests on over 100 crystals, our DFT code's and VASP's mean charges of an element differed by 0.01 e in the median, and by about 0.3 e at most, in perchlorates, where our DFT code's match a calculation with all the electrons."}, "notes": ["Sites are numbered by element in the order of the structure's list, and are given only where an element's atoms differ by 0.05 e or more.", "A Bader charge is not an oxidation state: in a salt it's usually smaller, and in an alloy it also counts how the atoms share the space.", "Our own script averages the atoms' charges, and gives any maximum of the density on a bond between two like atoms of a non-metal or metalloid to those atoms.", "Electrons between the atoms, as in an electride, count as an atom's unless the density has a maximum there.", "The values leave out spin–orbit coupling."], "values": {"mean_charges_e": {"Ca": 1.45, "Pd": -0.74, "Au": -0.67, "Sn": 0.24}, "charges_of_unlike_sites_e": {"Pd1": -0.62, "Pd2": -0.62, "Pd3": -0.86, "Sn1": 0.37, "Sn2": 0.18}, "mean_basin_volumes_Å3": {"Ca": 14.7, "Pd": 22.9, "Au": 23.9, "Sn": 23.4}}, "structure": {"cell": {"a": 4.267, "c": 11.799}, "sites": [["Ca", "2g", 0, 0.5, 0.2661], ["Pd", "1a", 0, 0, 0], ["Pd", "1b", 0.5, 0.5, 0], ["Pd", "2g", 0, 0.5, 0.6486], ["Au", "1c", 0.5, 0.5, 0.5], ["Sn", "1d", 0, 0, 0.5], ["Sn", "2g", 0, 0.5, 0.8672]], "relaxed_in": "r²SCAN", "starting_structure": "a calculated one from the Alexandria database"}, "ground_state": {"method": "r²SCAN", "program": "our DFT code", "energy_above_hull_meV_per_atom": 63, "magnetic_order": "none"}, "run_times": {"this_property": ["Our DFT code, r²SCAN single point with Bader charges (10 atoms, 384 k-points): 76 s on 4 vCPUs (Intel Xeon)."]}}